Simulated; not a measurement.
{"formula": "Cs3As2Cl9", "space_group": "P-3m1", "property": "lattice thermal conductivity", "of": {"temperature_K": 600}, "method": {"name": "the phonons' Boltzmann equation with three-phonon, four-phonon and isotope scattering, and wave-like tunnelling between branches, on forces from r²SCAN+rVV10", "program": "The DFT code, phono3py 4.13 and FourPhonon 1.3, with our own scripts for the force constants", "known_error": "In our tests near 300 K, some in PBEsol, crystals that were too anharmonic for this method or had imaginary modes came out at 0.3 to 4 times the measured value."}, "notes": ["The crystal is taken as perfectly ordered, and any mixing of its elements on one kind of site, as in a solid solution, would usually lower the conductivity, and greatly if their masses differ widely.", "An element's sites are numbered in the order in which the structure lists them.", "Wavevectors q are in the reciprocal axes of the conventional cell.", "The remaining notes are on the crystal's structure and ground state.", "The gap of a halide in r²SCAN+rVV10 is typically 25 to 35% too narrow, by our tests."], "caution": "Some of these results are doubtful; see the notes after them.", "structure": {"cell": {"a": 7.311, "c": 8.918}, "sites": [["Cs", "1a", 0, 0, 0], ["Cs", "2d", "1/3", "2/3", 0.3239], ["As", "2d", "1/3", "2/3", 0.8124], ["Cl", "3e", 0.5, 0, 0], ["Cl", "6i", 0.1782, 0.8218, 0.6697]], "relaxed_in": "r²SCAN+rVV10", "starting_structure": "a calculated one from the Materials Project"}, "values": {"conductivity_W_per_m_K": null}, "ground_state": {"method": "r²SCAN+rVV10", "program": "dft", "energy_above_hull_meV_per_atom": 0, "magnetic_order": "none"}, "notes_on_the_results": {"notes": ["The conductivity isn't settled, since in displacements as large as thermal motion's at 600 K the cubic forces are 33.5% of the harmonic ones, and we trust force constants of the lattice at rest only up to 30%. The fitted force constants give no imaginary phonon.", "Its phonons' widths are on average 15.8% of their frequencies, counting none as over 100%, where we trust this perturbation theory only up to 8%. The solution itself came to 0.37 W/(m K), as a mean over directions. That and the figures below may be far off, and count as no values. In our tests, crystals that were too anharmonic mostly came out at 0.4 to 0.9 times their measured conductivities, but CuI at 4 times. The force constants were fitted to the forces in 86 randomly displaced supercells, with Born charges found by perturbation theory with r²SCAN.", "By direction, the solution came to 0.37 W/(m K) in the plane of a and b, and 0.36 along c.", "The heat capacity is 1.39 MJ/(m³ K). In displacements as large as classical thermal motion's, the cubic forces are 34% of the harmonic ones. The strongest bonds set that figure, which says little of a loosely held atom. Over all the modes, most of which carry little heat, the phonons' widths are on average 15.8% of their frequencies. Four-phonon collisions make 20% of the scattering of those that carry the heat.", "Half of the heat is carried by phonons below 28 cm⁻¹, and nine tenths below 183, in a spectrum that reaches 318. Half is carried by free paths of over 3.4 nm, in modes that hold 0.91% of the heat capacity. Half is carried by phonons that are faster than 1.5 km/s, and half by those that live longer than 2.1 ps. These medians follow whichever modes still carry the heat, so more scattering can raise them.", "By frequency, in steps of 50 cm⁻¹ from zero, the shares of the heat are 75, 9, 4, 5, 2 and 4%, with 1% above 300. By branch, counted from the lowest at each wavevector, the first 6 carry 21, 24, 26, 2, 1 and 0%, and the other 36 together 25%.", "These are the 8 modes with the largest shares of the heat on this mesh of 567 wavevectors, each with its number of equivalent wavevectors, its frequency, speed and lifetime, and their joint share: branch 3 at q = (1/9, 0, 0), ×6, 17 cm⁻¹, 2.9 km/s, 5.7 ps, 5.8%; branch 2 at q = (1/9, 0, 0), ×6, 10 cm⁻¹, 1.7 km/s, 13 ps, 4.8%; branch 3 at q = (0, 1/9, 1/7), ×6, 23 cm⁻¹, 2.8 km/s, 3.9 ps, 3.1%; branch 3 at q = (1/9, 1/9, 1/7), ×12, 32 cm⁻¹, 2.5 km/s, 2.4 ps, 2.7%; branch 1 at q = (1/9, 0, 0), ×6, 10 cm⁻¹, 1.6 km/s, 8.1 ps, 2.6%; branch 3 at q = (1/9, 0, 1/7), ×6, 23 cm⁻¹, 2.8 km/s, 3.3 ps, 2.6%; branch 3 at q = (0, 0, 1/7), ×2, 17 cm⁻¹, 3.1 km/s, 5.5 ps, 2.2%; branch 1 at q = (1/9, 0, 1/7), ×6, 12 cm⁻¹, 1.4 km/s, 8.6 ps, 1.9%. The modes nearest Γ also stand for the longer waves that the mesh misses, so their shares, and those of the lowest frequencies, depend on the mesh. The four-phonon rates are sampled at random, so the lifetime and share of a mode that is scattered mostly that way can be far off.", "It would be 12% higher without four-phonon scattering, the same with one isotope of each element, and the same by relaxation times. Tunnelling between modes gives 57% of it, or 0.21 W/(m K), which is left out of the shares of the heat above. Our own correction for the longest sound waves, which phono3py's mesh samples poorly, gives 6% of the conductivity. In grains of 100 nm, whose walls scatter every phonon, it is 0.36 W/(m K), or 97% as much. That includes 0.21 W/(m K) of tunnelling, which was calculated again with the walls' scattering added to the modes' widths. Of the heat in those grains, tunnelling aside, half is carried below 30 cm⁻¹ and nine tenths below 187, and the lowest three branches carry 69%. With tunnelling, the conductivity within such a grain is 0.36 W/(m K) along a, 0.36 along b and 0.35 along c. Tunnelling isn't calculated again for the mean values without four-phonon scattering and with one isotope of each element, but is held at 0.21 W/(m K).", "By the fitted force constants, the lowest optical mode at Γ is 47 cm⁻¹, moving the atoms mostly perpendicular to c, with 82% of its kinetic energy on Cs (82% on Cs2) and 14% on Cl (14% on Cl2); and the lowest mode of the waves that double the cell, at A, is 21 cm⁻¹, moving the atoms mostly perpendicular to c, with 50% of its kinetic energy on Cs (26% on Cs2 and 24% on Cs1), 31% on Cl (16% on Cl2 and 15% on Cl1) and 19% on As. Under 40 cm⁻¹ the fit can be off by tens of cm⁻¹, and can hide a weak instability. A mode can be low because its atoms are heavy, so these shares needn't show which atom is held most loosely.", "At 600 K its phonons are strongly damped. Heat then also shifts their frequencies, which is left out, and can change the value by a third or more.", "A separate calculation of its harmonic spectrum, by frozen waves, found no imaginary mode at its own wavevectors.", "The remaining notes are on the crystal's structure and ground state.", "The crystal's relaxation began in space group P321 with 14 atoms in the primitive cell, and ended within 0.03 Å of the higher symmetry of space group P-3m1."]}, "run_times": {"this_property": ["Drawing of randomly displaced supercells: 1 s on 4 vCPUs (AMD EPYC).", "r²SCAN+rVV10 single point, 86 runs: from 6 s (56 atoms, 4 k-points) to 18 s (70 atoms, 6 k-points) on 16 vCPUs (AMD EPYC), summing to 15 min.", "r²SCAN+rVV10 single point, 4 runs (42 atoms, 2 k-points): 11 to 15 s each on 4 vCPUs (AMD EPYC), summing to 52 s.", "r²SCAN DFPT permittivity and Born charges with their ground state (14 atoms, 36 k-points, further k-points of its own for the field's response): 20 s on 16 vCPUs (AMD EPYC).", "phono3py and FourPhonon, phonon Boltzmann transport with three-phonon scattering and randomly sampled four-phonon processes, after a fit of force constants to given forces (14 atoms, 567 three-phonon q-points): 4.5 min on 16 vCPUs (AMD EPYC).", "Together these used 5.4 vCPU-hours."]}}